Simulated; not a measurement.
{"formula": "La2Ir3ZnAs4", "space_group": "P-4m2", "property": "electric field gradients and quadrupole couplings", "method": {"name": "r²SCAN", "program": "dft", "known_error": "These runs use's own PAW data, which differ from the ground state's."}, "notes": ["The gradients are for atoms at rest. Vzz is the tensor's principal value of largest size. A coupling is the size of eQVzz/h, for the isotope's tabulated quadrupole moment Q (Stone, IAEA, INDC(NDS)-0833, 2021). A site's number counts its element's sites in the structure's order.", "Spin–orbit coupling is left out, which can move the gradients at and beside Ir. In our tests it moved some heavy elements' by next to nothing, and Bi's in Bi₂Se₃ by over half."], "caution": "Some of these results are doubtful; see the notes after them.", "structure": {"cell": {"a": 4.385, "c": 9.915}, "sites": [["La", "2g", 0, 0.5, 0.2559], ["Ir", "1a", 0, 0, 0], ["Ir", "2g", 0, 0.5, 0.6132], ["Zn", "1b", 0.5, 0.5, 0], ["As", "1c", 0.5, 0.5, 0.5], ["As", "1d", 0, 0, 0.5], ["As", "2g", 0, 0.5, 0.8632]], "relaxed_in": "r²SCAN", "starting_structure": "a calculated one from the Alexandria database"}, "values": {"sites": {"La": {"Vzz_1e21_V_per_m2": 2.57, "asymmetry": 0.75, "isotope": "139La", "quadrupole_coupling_size_MHz": 12.8, "highest_NQR_line_MHz": 2.58}, "Ir1": {"Vzz_1e21_V_per_m2": -9.61, "asymmetry": 0.0, "Vzz_axis": "along c", "isotope": "191Ir", "quadrupole_coupling_size_MHz": 190, "highest_NQR_line_MHz": 94.8}, "Ir2": {"Vzz_1e21_V_per_m2": -8.51, "asymmetry": 0.3, "Vzz_axis": "along c (towards a neighbouring As)", "isotope": "191Ir", "quadrupole_coupling_size_MHz": 168, "highest_NQR_line_MHz": 85.2}, "Zn": {"Vzz_1e21_V_per_m2": -1.47, "asymmetry": 0.0, "isotope": "67Zn", "quadrupole_coupling_size_MHz": 4.34, "highest_NQR_line_MHz": 1.3}, "As1": {"Vzz_1e21_V_per_m2": -5.31, "asymmetry": 0.0, "isotope": "75As", "quadrupole_coupling_size_MHz": 40.0, "highest_NQR_line_MHz": 20.0}, "As2": {"Vzz_1e21_V_per_m2": -6.76, "asymmetry": 0.0, "isotope": "75As", "quadrupole_coupling_size_MHz": 50.8, "highest_NQR_line_MHz": 25.4}, "As3": {"Vzz_1e21_V_per_m2": 2.61, "asymmetry": 0.95, "isotope": "75As", "quadrupole_coupling_size_MHz": 19.6, "highest_NQR_line_MHz": 11.2}}}, "ground_state": {"method": "r²SCAN", "program": "dft", "energy_above_hull_meV_per_atom": 97, "magnetic_order": "none"}, "notes_on_the_results": {"notes": ["By Löwdin's projections in the DFT code, Ir1's d orbitals hold 8.26 electrons, and dxy + dx²−y² − (dxz + dyz)/2 − dz² is +0.08, with z along the axis of Vzz; Ir2's d orbitals hold 8.08 electrons, and dxy + dx²−y² − (dxz + dyz)/2 − dz² is −0.13, with z along the axis of Vzz. These counts move charge from anions to cations, so they compare only between sites with like neighbours, and to about 0.03 electron. A positive imbalance makes Vzz more positive, but uneven p orbitals, which aren't counted, often outweigh it.", "The gradient at Ir1 and Ir2 is less sure than the known error says.", "At La, Zn, As1, As2 and As3, a coarser mesh of k-points may change the gradient by up to a quarter, or by 0.04 × 10²¹ V/m² where it is small.", "Where the asymmetry is near 1, Vzz's sign and axis say little."]}, "run_times": {"this_property": ["r²SCAN single point with electric field gradients (10 atoms, 2,028 k-points): 2.3 min on 4 vCPUs (Intel Xeon).", "r²SCAN single point with electric field gradients on a coarser k-mesh as a check (10 atoms, 968 k-points): 66 s on 4 vCPUs (Intel Xeon).", "r²SCAN single point (10 atoms, 486 k-points): 45 s on 4 vCPUs (AMD EPYC).", "Together these used 16 vCPU-minutes."]}}